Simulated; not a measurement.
{"fragment": "C", "formula": "C", "covered_by": "CO*, 4 in the cell, or 3.9 a nm²", "face": "Ir(111)", "about": "Part of a network of reactions for the thermal atomic layer deposition of Ir on itself. The slab was cut from the crystal at rev-vdW-DF2's lattice (a = 3.859 Å), and is 11.1 Å thick, with its lowest 67% of atoms held. In rev-vdW-DF2's tests of this slab with Cl, CO and an adatom, a finer k-mesh than the energies' moved an energy of adsorption by up to 0.02 eV (1.0%), a wider cell (where the site was the same) by 0.05 eV (2.3%), and more held layers by 0.06 eV (2.9%), where the percentages are of those energies' mean size.", "method": "Plane-wave PAW DFT in our DFT code. rev-vdW-DF2 made the structures and vibrations, from starts that learned potentials proposed, and r²SCAN+rVV10, optB88-vdW and RPBE are single points on those structures. optB88-vdW is close kin to rev-vdW-DF2, so their agreement shows little. RPBE has no dispersion, so it binds large fragments too weakly, to the slab and to each other. A star marks what is adsorbed. Energies are electronic, with no zero-point energy unless they say so. PET-MAD ran with D3 dispersion. The slab is Ir96, with its lowest 64 atoms held, in a cell of 1.03 nm² by 27.5 Å, with a dipole correction. Its k-mesh is 2×2 shifted for structures and 3×3 shifted for energies, which are extrapolated from a Gaussian smearing of 0.2 eV. Each energy had a search for lower electronic states. rev-vdW-DF2's also tested for a magnet, and the other methods have spin only where it found one. In a bond or a structure the slab's atoms are marked (s) and the layer's (l), and z is from the slab's highest atom under the layer alone. Atoms count as bonded within 1.22 times the sum of their covalent radii plus 0.1 Å, and hollows of different stacking aren't told apart. Wavenumbers are with the slab held still, so by the reduced mass the stretch of a bond to one of its atoms is too low, by up to about half where that atom is much the lighter. The layer is held still too, so the stretch of a heavy atom's bond to one of its light atoms can be several times too low. The layer's copies are spectators, and whatever the equation names is added to them. Every structure has that same count, which stay whole on the slab but are arranged anew, and its energy is taken against the layer alone, as its own search arranged it, which needn't be the lowest way. What is added can squeeze the spectators into the rest of a small cell, which can cost more than on a wide face at this coverage. Only a metal atom that is added, bare or in a complex, may bond to spectators, and not if one of its ligands is their like. Any other bond to one counts as another species, and so as another step. Whether such a layer would form, or last at a process's temperature, isn't tested here.", "the_layer_alone_in_rev-vdW-DF2": {"copies_by_their_bonds": {"C to 1 Ir": 4}}, "known_errors": ["Against 9 binding energies of H, O and small molecules on Ru, Rh and Ir, derived from measurements, the mean absolute error was 0.33 eV (29% of the mean size) in rev-vdW-DF2, 0.49 (43%) in r²SCAN+rVV10, 0.33 (29%) in optB88-vdW and 0.29 (25%) in RPBE. In rev-vdW-DF2, all of them were too strong. RPBE's error is mostly that of NH₃ and two alkanes, which it binds too weakly or not at all. In rev-vdW-DF2, 7 differences between them of over 0.2 eV (0.61 on average) were 25% off, and 100% had the right sign. So rev-vdW-DF2 missed our pass mark (0.2 eV and 25%, with differences under 50% off and 85% right in sign). Trends between faces are barely tested. No measured case had a halogen, a precursor or a large ligand, or was on Mo or a compound.", "That check is of clean faces. Among spectators only two values were checked, water's binding among O on Ru and CO's barrier to burning among O on Rh (with 0.44 of a layer, against the measured 0.5), and the mean absolute error was 0.18 eV (20% of the mean size) in rev-vdW-DF2, 0.33 (37%) in r²SCAN+rVV10, 0.18 (21%) in optB88-vdW and 0.27 (30%) in RPBE. These are too few for a pass.", "A lower arrangement may exist. A fragment that is no step's reactant has seldom had such a start.", "Of 161 random states and tops on covered faces, a search twice as long from another seed found one lower by over 0.1 eV for 29 (18%), by 1.12 eV at most, and only a higher one for 25. It found one for 1 of the 2 that had none.", "In 14 random cases with no spin in the narrower cells, VASP's r²SCAN+rVV10 gave the saddles' heights over their two ends within 0.008 eV of this program's on average (1.0% of their mean size), and 0.04 eV at worst."], "search": "The learned potential PET-MAD relaxed 72 starts, and then 32 changes to the lowest. Some were set aside, as it bonded to a spectator (4 starts). Another learned potential relaxed the lowest again. DFT relaxed 4 of the proposed structures.", "reaction": "CH4(g) → C* + 2 H2(g)", "its_energy_eV": {"covered": {"rev-vdW-DF2": 1.55, "r²SCAN+rVV10": 1.59, "optB88-vdW": 1.64, "RPBE": 1.98, "range": "0.43 eV, 25% of their mean size (0.09 eV without RPBE)", "signs": "agree"}, "clean": {"rev-vdW-DF2": 1.38, "r²SCAN+rVV10": 1.4, "optB88-vdW": 1.46, "RPBE": 1.74}}, "rise_from_the_clean_face_eV": {"rev-vdW-DF2": 0.17, "r²SCAN+rVV10": 0.18, "optB88-vdW": 0.18, "RPBE": 0.24, "range": "0.07 eV, 36% of their mean size (0.01 eV without RPBE)", "signs": "agree"}, "in_rev-vdW-DF2": {"bonded": "C to 3 Ir", "bonded_on_the_clean_face": "C to 3 Ir", "bonds_to_the_slab_Å": {"C1–Ir(s)": [1.94, 1.94, 1.94]}, "bader_charge_e": -0.47, "work_function_eV": {"the_layer_alone": 5.99, "with_it": 6.02}, "wavenumbers_cm-1": "531 537 587", "to_the_nearest_spectators_Å": ["C1–C(l) 3.39", "C1–C(l) 3.40", "C1–C(l) 3.41"], "structure_Å": "C1 0.00 0.00 0.83; Ir(s) -1.44 -0.82 -0.19; Ir(s) 1.43 -0.83 -0.19; Ir(s) -0.01 1.66 -0.19; C(l) -2.81 1.62 1.84; C(l) 2.82 1.62 1.84; C(l) 0.01 -3.25 1.84"}, "run_times": ["a search for a fragment's layers with the learned potential PET-MAD (136 atoms): 3,047 s on 16 vCPUs (AMD EPYC).", "anneals by molecular dynamics, and relaxations with a learned potential, and not DFT (104 atoms): 102 s on one shared H100.", "relaxations with a learned potential, and not DFT, 2 runs (104 to 105 atoms): 1 s each on one shared H100.", "rev-vdW-DF2 relaxation of a slab in our DFT code, 9 runs (104 to 105 atoms): 62 to 163 s each on 16 vCPUs (AMD EPYC, Intel Xeon).", "rev-vdW-DF2 single point on a slab in our DFT code, with a search for lower electronic states, 3 runs (104 to 105 atoms): 61 to 556 s each on 16 vCPUs (AMD EPYC, Intel Xeon).", "a search for a fragment's poses with the learned potential PET-MAD (97 atoms): 49 s on 16 vCPUs (AMD EPYC).", "a search for a fragment's poses among spectators with the learned potential PET-MAD (105 atoms): 323 s on 16 vCPUs (Intel Xeon).", "r²SCAN+rVV10 single point on a slab in our DFT code, with a search for lower electronic states, 2 runs (104 to 105 atoms): 226 to 791 s each on 16 vCPUs (AMD EPYC, Intel Xeon).", "optB88-vdW single point on a slab in our DFT code, with a search for lower electronic states, 2 runs (104 to 105 atoms): 69 to 99 s each on 16 vCPUs (AMD EPYC).", "RPBE single point on a slab in our DFT code, with a search for lower electronic states, 2 runs (104 to 105 atoms): 55 to 137 s each on 16 vCPUs (AMD EPYC, Intel Xeon).", "rev-vdW-DF2 force constants of an adsorbate by finite differences in our DFT code (105 atoms): 324 s on 16 vCPUs (Intel Xeon)."]}